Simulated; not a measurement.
{"material": "amorphous SiO₂/largely crystalline HfO₂ with an oxide layer of 75% Al and 25% Sr", "family": "dipole layers between amorphous silica and largely crystalline hafnia", "design": {"dopant": "Al", "codopant": "Sr", "share": 25}, "added_cations_1e14_per_cm2": {"Al": 5.44, "Sr": 1.81}, "method": "Learned potentials made this structure. NEP89 quenched the two films, and PET-MAD relaxed them, and then, with every mass set to 25 u, melted the middle of the stack at 5000 K, held it at 3200 K for 4.5 ps, cooled it to 1400 K in 9 ps and then to 100 K, and relaxed it. r²SCAN at 500 eV (PAW, Γ point, dipole correction) then relaxed it for up to 12 steps, towards 0.12 eV/Å. Atoms tagged 0 stayed where the potentials put them, and those tagged 2 moved as one body. The undoped stacks' and crystalline oxides' values were calculated beforehand in the DFT code, with the same PAW files. A threshold shift is the vacuum step of a blank, which is the same stack with a layer of HfO₂, less this stack's.", "check_against_measurements": "This method missed its check: for six elements, differences between mean shifts were 0.32 V off, where 0.25 was allowed and predicting no change gives 0.44. That supports a large change's direction, and not its size. The other quantities are unchecked. Measured with Al alone, in other stacks: +40 mV for each 10¹⁴/cm² (Suarez-Segovia et al., IEEE Electron Device Letters), and +0.12 V for 0.56 nm of its oxide (Zheng et al., IEEE Transactions on Electron Devices, 2022). Measured with Sr alone, in other stacks: the most negative of five caps of unknown dose (Kirsch et al., Applied Physics Letters, 2008), whose shifts were 0.25 to 0.6 V in size (Sivasubramani et al., VLSI Symposium 2007).", "limits": "There is no silicon channel, gate metal or fixed charge, and the layer was put at the interface by hand. The potentials have no explicit long-range electrostatics. PET-MAD's energies favour large dipoles more than r²SCAN's do, so it probably exaggerates differences between layers. The slab's free faces can set its gap. The melt's height is fixed by an assumed volume for each oxide, which the added thickness mostly repeats.", "note": "This is one small glass. Its step scatters from glass to glass by 0.6 to 1.2 V, depending on the layer, so only the mean of many is a prediction. A state's shares are as the DFT code divides it among the atoms, and another division would give other shares.", "zero_of_the_shifts": "The blank only adds HfO₂ to HfO₂, which should shift nothing, yet its vacuum step lies 0.26 ± 0.05 V from that of the stack with no layer, for an unknown cause. So the zero of these shifts is unsure by about that much, and those from the blank were mostly more negative than the measured ones. This layer's mean shift is negative from the blank and positive from the stack with no layer, so the calculation doesn't show which way it moves a threshold.", "threshold_shift_of_all_cells_V": {"mean": -0.218, "standard_error": 0.081, "cells": 128, "mean_from_the_stack_with_no_layer": 0.046}, "r2SCAN": {"vacuum_step_hafnia_less_silica_eV": -1.371, "slab_gap_eV": 4.269, "highest_filled_state_shares": {"Si": 0.0, "O": 0.94, "Hf": 0.05, "Al": 0.0, "Sr": 0.0}, "lowest_empty_state_shares": {"Si": 0.0, "O": 0.4, "Hf": 0.6, "Al": 0.0, "Sr": 0.0}, "threshold_shift_V": -0.771, "largest_force_left_eV_per_angstrom": 0.109, "dopants": {"Al": {"effective_coordination_number": 3.75, "oxygen_bond_angstrom": 1.765, "share_of_its_oxygens_on_Si": 0.67, "share_of_its_oxygens_on_Hf": 0.22}, "Sr": {"effective_coordination_number": 6.27, "oxygen_bond_angstrom": 2.508, "share_of_its_oxygens_on_Si": 0.57, "share_of_its_oxygens_on_Hf": 0.36}}, "Si_O_Si_bridges": 40, "oxygens_on_one_Si": 16, "O_O_bonds": 0}, "structure_from_the_learned_potentials": {"cell_angstrom": [10.5, 10.5, 29.0], "elements": "Si Si O O O Si O Si Si O O Si O O Si O O O O O O Si O O Si Si Si Si O O O Si O O O O Si O Si O O O O O Si O O O Si O O Si O Si O O Si O O O Si O Si O O O O O Si O Si O Hf O Hf O O O O O O O O O Hf Hf Hf Hf O O O O O O O Hf Hf Hf O O O O O Hf Hf O O O O Hf O Hf O O O Hf O Hf Hf O Hf O O Hf O O O O Hf Hf Hf O Hf O O O O O Hf O Hf O O O Al O Sr O Al O O O Al O O Al Sr Al O O Al O O", "tags": "1101001110111000010010110100001001100010000000110111110001011111001110111111111111212121212221121122212222212222121221221212122121211121211112221111111111111111111", "positions_angstrom": [[9.998, 7.079, 11.435], [5.748, 7.521, 9.726], [6.332, 1.3, 5.369], [7.414, 4.931, 11.562], [5.314, 8.679, 8.576], [4.929, 1.329, 6.223], [5.252, 1.498, 12.501], [8.603, 4.49, 10.59], [3.908, 0.368, 15.798], [9.841, 3.925, 7.096], [9.402, 3.136, 11.096], [10.23, 2.041, 10.194], [4.112, 10.201, 17.245], [1.359, 10.039, 5.616], [8.41, 9.022, 7.563], [3.289, 8.158, 5.796], [5.456, 6.79, 6.592], [9.511, 5.864, 10.46], [3.045, 9.826, 7.809], [9.927, 9.384, 7.134], [4.434, 6.633, 10.188], [8.284, 3.799, 7.558], [3.281, 2.357, 11.04], [9.444, 0.734, 9.682], [10.483, 0.13, 6.261], [2.324, 10.187, 13.454], [7.74, 1.018, 6.143], [6.879, 6.454, 7.287], [4.402, 2.863, 6.303], [0.426, 1.409, 7.131], [3.445, 10.222, 12.271], [3.821, 6.833, 6.575], [3.861, 0.31, 5.532], [0.872, 10.032, 17.112], [8.806, 7.209, 12.69], [8.003, 7.577, 6.958], [0.567, 2.962, 7.522], [3.082, 6.84, 8.053], [2.741, 3.837, 11.545], [7.867, 2.301, 7.13], [8.279, 9.181, 9.155], [9.19, 0.723, 5.39], [6.716, 6.516, 8.906], [3.444, 5.372, 5.949], [4.472, 10.071, 8.582], [1.948, 3.514, 6.948], [1.928, 1.251, 13.546], [4.469, 0.187, 10.097], [2.856, 9.693, 6.178], [0.865, 6.655, 12.114], [1.376, 3.519, 12.429], [3.422, 5.747, 9.272], [6.462, 7.84, 11.144], [6.781, 6.895, 16.304], [8.104, 3.951, 9.15], [0.556, 2.949, 9.14], [3.469, 4.04, 6.898], [1.201, 9.108, 13.255], [7.447, 10.14, 6.925], [8.072, 6.867, 15.35], [5.819, 1.802, 14.04], [3.082, 9.805, 14.861], [0.794, 2.006, 12.623], [0.782, 1.299, 11.194], [3.98, 4.497, 8.403], [5.157, 0.792, 7.756], [2.478, 4.934, 10.346], [8.467, 10.211, 11.906], [4.114, 1.018, 11.444], [7.414, 4.981, 6.862], [9.056, 9.806, 10.449], [10.084, 8.544, 10.739], [7.651, 6.645, 19.543], [0.369, 7.012, 14.848], [7.609, 1.161, 19.375], [5.815, 8.175, 15.981], [9.518, 0.264, 19.04], [5.287, 0.508, 14.966], [9.042, 9.563, 14.76], [4.49, 3.049, 17.747], [2.546, 5.472, 19.563], [9.415, 2.664, 19.913], [2.415, 9.619, 23.622], [7.531, 2.552, 17.947], [2.413, 2.934, 22.097], [4.086, 6.604, 19.592], [5.912, 8.183, 22.102], [0.847, 6.553, 19.502], [4.163, 6.78, 21.616], [5.89, 2.742, 19.958], [9.414, 9.615, 23.627], [7.662, 9.302, 21.81], [2.412, 1.558, 23.569], [8.102, 4.932, 18.649], [9.449, 7.497, 19.905], [4.165, 0.269, 23.194], [2.379, 9.096, 18.084], [9.45, 3.495, 17.844], [2.413, 6.809, 23.572], [0.663, 9.302, 21.807], [0.666, 6.781, 21.616], [7.468, 10.232, 17.711], [0.663, 4.052, 21.804], [5.913, 2.935, 22.097], [7.664, 0.268, 23.195], [2.411, 4.367, 23.623], [7.662, 6.782, 21.616], [2.317, 8.082, 19.95], [4.162, 1.531, 21.613], [7.664, 5.518, 23.196], [0.666, 1.53, 21.611], [9.413, 2.934, 22.096], [5.745, 5.487, 19.544], [5.914, 4.363, 23.626], [4.078, 7.854, 18.044], [4.163, 5.518, 23.198], [7.664, 1.53, 21.612], [5.825, 9.081, 18.053], [0.664, 5.518, 23.194], [9.414, 6.805, 23.57], [0.735, 1.404, 19.494], [4.164, 4.053, 21.809], [3.214, 7.046, 13.772], [9.413, 8.184, 22.101], [5.673, 0.244, 19.37], [4.166, 9.305, 21.805], [9.413, 1.554, 23.565], [10.056, 4.323, 16.035], [2.414, 8.185, 22.1], [4.109, 1.684, 19.432], [0.664, 0.269, 23.193], [7.306, 7.522, 17.776], [6.219, 4.072, 18.22], [0.74, 2.559, 17.964], [5.913, 9.612, 23.631], [2.487, 0.243, 19.281], [9.414, 4.365, 23.624], [2.455, 2.641, 20.053], [9.37, 10.303, 16.916], [3.131, 1.741, 15.935], [0.951, 5.654, 16.4], [5.914, 1.553, 23.564], [7.664, 4.053, 21.807], [5.91, 6.804, 23.572], [9.233, 7.759, 14.446], [6.107, 5.439, 16.651], [5.279, 8.801, 13.674], [9.996, 1.698, 13.497], [8.708, 0.468, 13.504], [0.161, 5.174, 18.272], [5.995, 8.044, 19.926], [5.178, 3.097, 14.792], [3.904, 3.327, 16.062], [1.29, 7.354, 17.64], [3.835, 4.427, 12.542], [4.318, 5.815, 13.34], [0.867, 2.331, 15.561], [7.144, 6.521, 12.181], [7.369, 1.483, 13.96], [9.336, 1.606, 16.471], [1.53, 7.395, 13.515], [5.895, 6.454, 13.393], [2.552, 4.501, 15.932]]}, "structure_after_r2SCAN": {"cell_angstrom": [10.5, 10.5, 29.0], "elements": "Si Si O O O Si O Si Si O O Si O O Si O O O O O O Si O O Si Si Si Si O O O Si O O O O Si O Si O O O O O Si O O O Si O O Si O Si O O Si O O O Si O Si O O O O O Si O Si O Hf O Hf O O O O O O O O O Hf Hf Hf Hf O O O O O O O Hf Hf Hf O O O O O Hf Hf O O O O Hf O Hf O O O Hf O Hf Hf O Hf O O Hf O O O O Hf Hf Hf O Hf O O O O O Hf O Hf O O O Al O Sr O Al O O O Al O O Al Sr Al O O Al O O", "tags": "1101001110111000010010110100001001100010000000110111110001011111001110111111111111212121212221121122212222212222121221221212122121211121211112221111111111111111111", "positions_angstrom": [[10.057, 7.117, 11.373], [5.766, 7.53, 9.727], [6.332, 1.3, 5.369], [7.466, 4.974, 11.563], [5.314, 8.679, 8.576], [4.929, 1.329, 6.223], [5.403, 1.73, 12.316], [8.632, 4.507, 10.579], [4.036, 0.635, 15.662], [9.841, 3.925, 7.096], [9.41, 3.139, 11.083], [10.23, 2.046, 10.18], [4.323, 10.56, 17.134], [1.359, 10.039, 5.616], [8.41, 9.022, 7.563], [3.289, 8.158, 5.796], [5.456, 6.79, 6.592], [9.567, 5.87, 10.433], [3.045, 9.826, 7.809], [9.927, 9.384, 7.134], [4.459, 6.636, 10.181], [8.284, 3.799, 7.558], [3.307, 2.46, 10.994], [9.457, 0.748, 9.638], [10.483, 0.13, 6.261], [2.456, 10.33, 13.429], [7.74, 1.018, 6.143], [6.879, 6.454, 7.287], [4.402, 2.863, 6.303], [0.426, 1.409, 7.131], [3.638, 10.382, 12.31], [3.821, 6.833, 6.575], [3.861, 0.31, 5.532], [1.051, 10.321, 16.985], [8.884, 7.288, 12.622], [8.003, 7.577, 6.958], [0.567, 2.962, 7.522], [3.082, 6.84, 8.053], [2.757, 3.933, 11.513], [7.867, 2.301, 7.13], [8.279, 9.181, 9.155], [9.19, 0.723, 5.39], [6.716, 6.516, 8.906], [3.444, 5.372, 5.949], [4.472, 10.071, 8.582], [1.948, 3.514, 6.948], [2.042, 1.387, 13.469], [4.471, 0.24, 10.068], [2.856, 9.693, 6.178], [0.945, 6.752, 12.042], [1.386, 3.591, 12.366], [3.438, 5.766, 9.259], [6.498, 7.87, 11.128], [6.89, 7.18, 16.174], [8.104, 3.951, 9.15], [0.556, 2.949, 9.14], [3.469, 4.04, 6.898], [1.338, 9.271, 13.129], [7.447, 10.14, 6.925], [8.17, 7.062, 15.22], [5.953, 2.014, 13.863], [3.157, 9.993, 14.873], [0.866, 2.059, 12.551], [0.815, 1.312, 11.147], [3.98, 4.497, 8.403], [5.157, 0.792, 7.756], [2.452, 5.001, 10.31], [8.512, 10.256, 11.871], [4.205, 1.157, 11.381], [7.414, 4.981, 6.862], [9.085, 9.829, 10.416], [10.135, 8.582, 10.669], [7.845, 6.981, 19.379], [0.496, 7.243, 14.745], [7.801, 1.498, 19.228], [5.969, 8.484, 15.832], [9.722, 0.622, 18.908], [5.36, 0.72, 14.746], [9.163, 9.728, 14.671], [4.703, 3.336, 17.585], [2.746, 5.823, 19.411], [9.635, 3.037, 19.752], [2.622, 9.977, 23.46], [7.73, 2.878, 17.798], [2.62, 3.293, 21.934], [4.293, 6.933, 19.437], [6.119, 8.542, 21.94], [1.042, 6.897, 19.339], [4.37, 7.139, 21.454], [6.09, 3.085, 19.803], [9.622, 9.973, 23.464], [7.87, 9.661, 21.647], [2.619, 1.917, 23.406], [8.285, 5.288, 18.439], [9.645, 7.836, 19.73], [4.372, 0.628, 23.031], [2.586, 9.425, 17.933], [9.648, 3.83, 17.686], [2.62, 7.167, 23.409], [0.87, 9.66, 21.644], [0.873, 7.14, 21.453], [7.681, 10.544, 17.613], [0.87, 4.41, 21.641], [6.12, 3.294, 21.934], [7.871, 0.626, 23.032], [2.618, 4.726, 23.46], [7.869, 7.141, 21.453], [2.514, 8.432, 19.79], [4.369, 1.89, 21.45], [7.871, 5.877, 23.033], [0.873, 1.889, 21.448], [9.621, 3.293, 21.934], [5.955, 5.819, 19.421], [6.122, 4.722, 23.463], [4.282, 8.18, 17.894], [4.37, 5.877, 23.035], [7.872, 1.889, 21.449], [6.022, 9.426, 17.92], [0.871, 5.876, 23.032], [9.621, 7.164, 23.407], [0.945, 1.768, 19.337], [4.371, 4.411, 21.646], [3.318, 7.239, 13.663], [9.621, 8.543, 21.938], [5.872, 0.585, 19.232], [4.374, 9.663, 21.643], [9.62, 1.913, 23.402], [10.283, 4.642, 15.888], [2.622, 8.543, 21.937], [4.303, 2.009, 19.275], [0.871, 0.628, 23.03], [7.463, 7.838, 17.614], [6.411, 4.391, 18.098], [0.946, 2.891, 17.784], [6.12, 9.971, 23.468], [2.677, 0.589, 19.116], [9.621, 4.724, 23.461], [2.665, 2.991, 19.884], [9.569, 10.606, 16.8], [3.294, 2.031, 15.782], [1.186, 5.947, 16.282], [6.122, 1.911, 23.401], [7.871, 4.411, 21.644], [6.118, 7.162, 23.409], [9.354, 7.934, 14.345], [6.175, 5.754, 16.543], [5.432, 8.954, 13.538], [10.096, 1.769, 13.453], [8.797, 0.578, 13.433], [0.362, 5.495, 18.135], [6.204, 8.391, 19.77], [5.361, 3.324, 14.631], [4.112, 3.593, 15.911], [1.511, 7.666, 17.48], [3.819, 4.563, 12.52], [4.37, 5.94, 13.305], [1.037, 2.659, 15.391], [7.215, 6.565, 12.184], [7.491, 1.644, 13.829], [9.53, 1.894, 16.331], [1.641, 7.564, 13.383], [5.961, 6.536, 13.384], [2.801, 4.815, 15.762]]}, "run_times": ["melt and quench of 2 cells with the learned potential PET-MAD, 64 runs (163 atoms): 3,071 to 5,896 s each on 4 vCPUs (AMD EPYC, Intel Xeon).", "r²SCAN relaxation, 128 runs (163 atoms): 116 to 960 s each on 16 vCPUs (AMD EPYC, Intel Xeon).", "HSE06 single point, 4 runs (163 atoms): 497 to 855 s each on 16 vCPUs (AMD EPYC, Intel Xeon)."]}